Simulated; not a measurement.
{"formula": "KMg4As3", "space_group": "R-3m", "property": "relaxed structure and formation energy", "method": {"name": "r²SCAN+rVV10", "program": "dft"}, "notes": ["A learned potential took the relaxation's first steps, and DFT finished it. No distortion of lower symmetry was looked for, except any that an order of spins or orbitals brings, so the crystal may be unstable against one.", "The hull is built from a list of measured and predicted phases of these elements, in the same method. Most of those were relaxed by a learned potential and then loosely by DFT, which in a few left the potential's cell as it was.", "A label such as Mg1 counts that element's sites, in the structure's order.", "The formation energy is relative to bcc K, hcp Mg and grey As.", "Our list of phases has no other structure of this formula, so none was compared.", "The gap in r²SCAN+rVV10 is typically 20 to 30% too narrow, by our tests."], "values": {"formation_energy_eV_per_atom": -0.791, "energy_above_hull_meV_per_atom": 19, "cohesive_energy_eV_per_atom": 2.96, "band_gap_eV": 1.35, "gap_is_direct": true, "least_direct_gap_eV": 1.35, "density_g_per_cm3": 3.02, "volume_Å3_per_atom": 24.78, "magnetic_order": "none", "dimensions_of_bonding": 3, "is_polar": false, "nearest_neighbours_Å": {"Mg–As": 2.55, "K–As": 3.41}, "neighbours": {"K": "6 As at 3.41 Å [KAs₆ octahedron, angles 80 to 100°]", "Mg1": "4 As (1 at 2.55 and 3 at 2.77 Å) [MgAs₄ tetrahedron, angles 105 to 113°]", "Mg2": "4 As (3 at 2.59 and 1 at 3.12 Å) [MgAs₄ tetrahedron, uneven bonds, angles 102 to 116°]", "As1": "8 Mg (6 at 2.77 and 2 at 3.12 Å)", "As2": "4 Mg (1 at 2.55 and 3 at 2.59 Å) and 3 K at 3.41 Å"}, "shortest_distances_of_other_pairs_Å": {"Mg–Mg": 3.24, "K–Mg": 3.79}, "lowest_mixture_of_other_formulas": [{"formula": "K2Mg5As4", "space_group": "Cmcm", "share_of_atoms": 0.688, "formation_energy_eV_per_atom": -0.823, "structure_is_by_analogy": true}, {"formula": "Mg3As2", "space_group": "Ia-3", "share_of_atoms": 0.312, "formation_energy_eV_per_atom": -0.78, "structure_is_from": "the Materials Project"}], "energy_above_that_mixture_meV_per_atom": 19}, "structure": {"cell": {"a": 4.393, "c": 35.579}, "sites": [["K", "3a", 0, 0, 0], ["Mg", "6c", 0, 0, 0.1976], ["Mg", "6c", 0, 0, 0.4124], ["As", "3b", 0, 0, 0.5], ["As", "6c", 0, 0, 0.2692]], "relaxed_in": "r²SCAN+rVV10", "before_relaxation": {"source": "a calculated one from the Alexandria database", "space_group": "R-3m", "cell": {"a": 4.441, "c": 36.211}, "sites": [["K", "3a", 0, 0, 0], ["Mg", "6c", 0, 0, 0.1975], ["Mg", "6c", 0, 0, 0.4136], ["As", "3b", 0, 0, 0.5], ["As", "6c", 0, 0, 0.2686]]}}, "notes_on_the_results": {"notes": ["Through its 4 As, Mg1 shares edges with 6 Mg, and corners with 12 Mg (Mg–As–Mg 105 to 180°). Through its 4 As, Mg2 shares edges with 3 Mg, and corners with 10 Mg (Mg–As–Mg 113 to 180°). That count leaves out K.", "The relaxed crystal is itself among the listed phases, one from Alexandria.", "No moments survive from a start with parallel spins.", "The band gap is direct, at Γ."], "on_the_method": {"known_error": "On compounds with a large volume per atom in our tests, it missed measured formation enthalpies by 0.06 eV per atom and volumes by 1.7% on average. Its competing phases and elements may have used any of our builds. Put on one zero, their energies agreed within 0.13 meV per atom in nine of ten, but about one magnetic run in fifty ended in another state."}}, "run_times": {"relaxation_and_ground_state": ["The learned potential PET-MAD, first guess at the structure, which DFT may not use (8 atoms): 22 s on 4 vCPUs (Intel Xeon).", "r²SCAN+rVV10 single point, 2 runs (8 atoms): 9 s (242 k-points) and 12 s (50 k-points, spin-polarised) on 4 vCPUs (Intel Xeon).", "r²SCAN+rVV10 relaxation (8 atoms, 50 k-points, 5 steps): 12 s on 4 vCPUs (Intel Xeon).", "r²SCAN+rVV10 single point with band energies, 2 runs (8 atoms, 64 k-points): 6 s (bands at 3 k-points) and 8 s (bands at 48 k-points) on 4 vCPUs (Intel Xeon).", "Together these used 4.6 vCPU-minutes."]}}